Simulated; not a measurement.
{"formula": "AgCuIn2S4", "space_group": "I-42m", "property": "self-trapping of a carrier as a small polaron", "of": {"carrier": "electron"}, "method": {"name": "r²SCAN supercell at one k-point, searched from several distortions in PBEsol, with the carrier's self-interaction avoided by taking its energy from an orbital of the distorted, neutral cell and its forces from a run with a twentieth of it", "program": "VASP 6.6.1, with our DFT code for the permittivities", "known_error": "In 34 cases in oxides and halides, of which only three were free holes, it agreed with measurement on whether a carrier traps itself."}, "notes": ["A starting distortion around a single atom was calculated for In, and for no other element.", "The remaining notes are on the crystal's structure and ground state.", "r²SCAN puts Cu's and Ag's filled d levels too high, so such a compound's gap is typically 0.6 to 1.1 eV too narrow, and can close."], "structure": {"cell": {"a": 5.681, "c": 11.296}, "sites": [["Ag", "2a", 0, 0, 0], ["Cu", "2b", 0, 0, 0.5], ["In", "4d", 0, 0.5, 0.25], ["S", "8i", 0.2316, 0.2316, 0.3803]], "relaxed_in": "r²SCAN", "starting_structure": "a calculated one from the Alexandria database"}, "values": {"trapping_energy_eV": 0.0}, "ground_state": {"method": "r²SCAN", "program": "our DFT code", "energy_above_hull_meV_per_atom": 6, "magnetic_order": "none"}, "notes_on_the_results": {"notes": ["The supercell has 48 atoms, and its images lie 10.6 Å apart. In that cell, at one mean-value k-point, away from Γ, VASP relaxed two starting distortions with PBEsol, in which none bound the electron, and then the likeliest of them with r²SCAN. In r²SCAN, at that k-point, the undistorted cell's lowest empty orbital is 51% on S, 34% on In and 11% on Cu, counting only what lies within spheres about the atoms, which would miss much of it if it is s-like.", "No self-trapped electron was found. From the likeliest starting structure it spread too far to count as localised in both functionals, even when the forces that it exerts on the atoms were artificially increased. So the trapping energy is given as 0. A large polaron, wider than the cell, isn't ruled out."]}, "run_times": {"this_property": ["Our DFT code, r²SCAN single point (8 atoms, 75 k-points): 7 s on 4 vCPUs (AMD EPYC).", "Our DFT code, r²SCAN DFPT permittivity and Born charges with their ground state (8 atoms, 75 k-points): 9.4 min on 4 vCPUs (AMD EPYC).", "Our DFT code, r²SCAN DFPT Γ-point phonons with their ground state (8 atoms, 75 k-points): 7.6 min on 16 vCPUs (AMD EPYC).", "pydefect, finite-size charge corrections: 3 s on 4 vCPUs (AMD EPYC)."]}}